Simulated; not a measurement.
{"formula": "In3SbS6", "space_group": "P2_1/m", "property": "Seebeck coefficient against doping and temperature", "of": {"carriers": "electrons"}, "method": {"name": "Boltzmann equation at a constant relaxation time, on r²SCAN's bands with spin–orbit coupling and without rVV10", "program": "The DFT code and BoltzTraP2 26.3.1", "known_error": "In our only tests with gaps over 1 eV in r²SCAN, on three oxides and TiCoSb, whose gaps reach 2.2 eV, it fell short of all 14 measured coefficients, typically by a third. Our checks add no k-points between the lines that a note describes, so a value can occasionally be off by several times what they show, above all where many bands cross near an edge, as in a supercell."}, "notes": ["Each mass is that of one parabolic band with as many electrons and the same conductivity or Seebeck coefficient.", "The values without an axis are for grains of all orientations side by side. In so low a symmetry the axes are the conductivity's principal ones, which are found anew at each doping and temperature.", "While one sign of carrier conducts, the coefficient depends on how the relaxation time changes with energy, and not on its length. The second set of values has scattering in proportion to the density of states, which in doped crystals missed measurements by more, nearly always falling short, and sometimes had the wrong sign.", "The highest power factor is sought among the dopings of 10¹⁷ to 10²¹ per cm³ that give the coefficient the carriers' own sign, and leave the Fermi level within 0.5 eV of the gap.", "Doping only moves the Fermi level in the static crystal's bands, which is crude at 10²¹ per cm³. Phonon drag and polarons are left out, and whether the crystal can be so doped or so heated isn't calculated.", "The remaining notes are on the crystal's structure and ground state.", "The gap in r²SCAN+rVV10 is typically 20 to 30% too narrow, by our tests."], "caution": "The crystal's structure or ground state is in some doubt; see the notes after the results.", "values": {"net_doping_per_cm3": [1e+18, 1e+19, 1e+20, 1e+21], "seebeck_coefficient_microvolt_per_K": {"300 K": [-561, -364, -175, -50], "600 K": [-648, -450, -256, -98], "900 K": [-702, -504, -308, -131]}, "seebeck_coefficient_with_scattering_by_density_of_states_microvolt_per_K": {"300 K": [-517, -320, -134, -7], "600 K": [-598, -401, -207, -38], "900 K": [-647, -449, -252, -72]}, "seebeck_coefficient_by_axis_microvolt_per_K": {"best conducting": {"300 K": [-563, -365, -173, -39], "600 K": [-639, -441, -246, -88], "900 K": [-692, -494, -298, -124]}, "second": {"300 K": [-536, -338, -151, -76], "600 K": [-630, -432, -243, -124], "900 K": [-721, -524, -336, -150]}, "third": {"300 K": [-631, -434, -250, -47], "600 K": [-719, -520, -318, -91], "900 K": [-717, -517, -311, -126]}}, "conductivity_over_relaxation_time_1e18_per_ohm_m_s": {"300 K": [0.043, 0.43, 4.0, 28], "600 K": [0.035, 0.34, 3.3, 25], "900 K": [0.028, 0.28, 2.7, 22]}, "conductivity_over_relaxation_time_by_axis_1e18_per_ohm_m_s": {"best conducting": {"300 K": [0.087, 0.86, 8.3, 47], "600 K": [0.068, 0.67, 6.4, 44], "900 K": [0.053, 0.52, 5.1, 38]}, "second": {"300 K": [0.033, 0.32, 2.8, 22], "600 K": [0.022, 0.22, 2.0, 20], "900 K": [0.017, 0.17, 1.7, 17]}, "third": {"300 K": [0.0096, 0.097, 1.1, 14], "600 K": [0.014, 0.15, 1.5, 13], "900 K": [0.015, 0.15, 1.4, 11]}}, "undoped_seebeck_coefficient_microvolt_per_K": {"900 K": -606}, "undoped_seebeck_coefficient_with_scattering_by_density_of_states_microvolt_per_K": {"900 K": -793}, "undoped_seebeck_coefficient_by_axis_microvolt_per_K": {"best conducting": {"900 K": -671}, "second": {"900 K": -347}, "third": {"900 K": -681}}, "undoped_conductivity_over_relaxation_time_1e18_per_ohm_m_s": {"900 K": 0.00015}, "undoped_conductivity_over_relaxation_time_by_axis_1e18_per_ohm_m_s": {"best conducting": {"900 K": 0.00028}, "second": {"900 K": 9.5e-05}, "third": {"900 K": 9.1e-05}}, "undoped_carriers_of_each_sign_per_cm3": {"900 K": 4200000000000000.0}, "fermi_level_above_the_conduction_band_bottom_eV": {"300 K": [-0.11, -0.05, 0.02, 0.18], "600 K": [-0.27, -0.15, -0.03, 0.16], "900 K": [-0.46, -0.29, -0.1, 0.12]}, "conductivity_mass_in_electron_masses": {"300 K": [0.66, 0.66, 0.7, 1.0], "600 K": [0.81, 0.82, 0.85, 1.1], "900 K": [1.0, 1.0, 1.0, 1.3]}, "seebeck_mass_in_electron_masses": {"300 K": [1.7, 1.7, 1.7, 1.7], "600 K": [1.7, 1.7, 1.7, 1.7], "900 K": [1.7, 1.7, 1.7, 1.7]}, "highest_power_factor_over_relaxation_time_1e10_W_per_m_K2_s": {"300 K": 12, "600 K": 27, "900 K": 40}, "doping_at_that_power_factor_per_cm3": {"300 K": 1e+20, "600 K": 4e+20, "900 K": 6e+20}, "seebeck_coefficient_at_that_power_factor_microvolt_per_K": {"300 K": -158, "600 K": -157, "900 K": -168}, "gap_of_these_bands_eV": 1.83}, "structure": {"cell": {"a": 12.274, "b": 3.861, "c": 10.661, "beta": 114.55}, "sites": [["In", "2e", 0.0306, 0.25, 0.152], ["In", "2e", 0.3671, 0.25, 0.8963], ["In", "2e", 0.788, 0.25, 0.5088], ["Sb", "2e", 0.4086, 0.25, 0.3196], ["S", "2e", 0.0656, 0.25, 0.4003], ["S", "2e", 0.1086, 0.25, 0.9591], ["S", "2e", 0.4107, 0.25, 0.557], ["S", "2e", 0.5815, 0.25, 0.9187], ["S", "2e", 0.7469, 0.25, 0.2608], ["S", "2e", 0.7554, 0.25, 0.7298]], "relaxed_in": "r²SCAN+rVV10", "starting_structure": "a calculated one from the Alexandria database"}, "ground_state": {"method": "r²SCAN+rVV10", "program": "dft", "energy_above_hull_meV_per_atom": 32, "magnetic_order": "none"}, "notes_on_the_results": {"notes": ["The bands have a gap of 1.83 eV, against a gap of 1.87 eV without spin–orbit coupling.", "Within 0.3 eV of their bottom, the conduction bands have minima at a point near k = (0.06, 0, −0.25) (2 valleys), at the zone-boundary point k = (0.5, 0, 0) (one valley, 0.01 eV higher), at a point near k = (0, 0.15, 0) (2 valleys, 0.05 eV higher), at the zone-boundary point k = (0, 0.5, 0) (one valley, shared by 2 bands, 0.07 eV higher) and further off at other points. Here k is in the reciprocal axes of the conventional cell. Valleys with a barrier of under 15 meV between them count as one. Where two bands cross, the interpolation can make the crossing look like a valley.", "The sums count the calculated bands' states within 1.2 eV of the band edges, with BoltzTraP2's limit on the Fermi function's argument (fd._FD_XMAX) set to 60. For the second set, our script finds the mean squared velocity at each energy in bins of 0.005 meV, on up to eight randomly shifted k-meshes.", "BoltzTraP2 interpolated the bands from 2,806 k-points that symmetry leaves distinct, and misses further points near the edges by about 1 meV. The crystal's lattice planes lie up to 11.2 Å apart, so each k-point near a band edge was put on a line of 16 across the zone, at right angles to those planes. As a check, the sums were repeated with lines of half as many, and with a Fourier series that is smoother from one line to the next, each time with other random shifts. That changes the given tables of Seebeck coefficients and conductivities by 1% or less, with a coefficient's size taken as at least 86 μV/K and at most 500.", "The undoped values hang on the gap, and the coefficient above all on the assumption that electrons and holes have the same relaxation time. At 900 K they hold only for a perfect crystal, since a real one's defects can outnumber so few carriers. At 300 and 600 K so few carriers cross the gap that they aren't given.", "The remaining notes are on the crystal's structure and ground state.", "The crystal's relaxation moved far from the starting structure.", "The crystal's strongest bonds, judged by their lengths, formed layers before its relaxation, and now form a three-dimensional network."]}, "run_times": {"this_property": ["r²SCAN single point (20 atoms, 18 k-points): 13 s on 4 vCPUs (AMD EPYC).", "r²SCAN single point (20 atoms, 84 k-points): 10 s on 16 vCPUs (AMD EPYC).", "r²SCAN single point with band energies, 4 runs (20 atoms, 18 k-points): from 10 s (bands at 20 k-points) to 19 s (bands at 72 k-points) on 16 vCPUs (AMD EPYC), summing to 56 s.", "r²SCAN+SOC single point with band energies, 4 runs (20 atoms, 18 k-points): from 20 s (bands at 28 k-points) to 71 s (bands at 156 k-points) on 16 vCPUs (AMD EPYC), summing to 3.1 min.", "r²SCAN+SOC single point with band energies, 12 runs (20 atoms, 18 k-points): from 2.5 min to 12 min (both of those: bands at 203 k-points) on 16 vCPUs (Intel Xeon), summing to 67 min.", "BoltzTraP2, band interpolation and Boltzmann transport, 3 runs (20 atoms, 19 bands): from 25 s (1,414 irreducible k-points) to 78 s (2,806 irreducible k-points) on 4 vCPUs (AMD EPYC), summing to 2.8 min.", "BoltzTraP2, band interpolation and search for valleys (20 atoms, 19 bands, 373 irreducible k-points): 2 s on 4 vCPUs (Intel Xeon).", "Together these used 19 vCPU-hours."]}}